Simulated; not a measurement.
{"material": "amorphous Zn₆₁Ga₂₃Ge₈Si₈ oxide", "family": "amorphous oxide semiconductors", "design": {"base": "Zn", "second": "Ge", "second_percent": 8, "third": "Ga", "third_percent": 23, "fourth": "Si", "fourth_percent": 8}, "nominal_atomic_percent": {"Ga": 10.11, "Ge": 3.52, "O": 56.04, "Si": 3.52, "Zn": 26.81}, "method": "One cell of this glass, which learned potentials quenched from the melt and DFT then relaxed. One cell's values scatter about the glass's. Springs kept the hot anions from pairing. So fast a quench leaves more disorder than a real glass has, and the composition may really crystallise or unmix. VASP then calculated the cells in r²SCAN+rVV10 at one k-point, without spin. A cell counts as relaxed if no force is over 0.15 eV/Å. A learned potential proposes how the ions follow a strain or a field, and directions in which it slides are pinned. That can leave one cell's modulus a fifth too high. The moduli are Voigt's averages, an upper bound. Neighbours are counted within 1.32 times the cation's usual distance to its three nearest anions, and their means are over the cations. The mean bond length averages each kind of bond's median. The formation energy is from the elements' crystals and molecules, whose runs had their own cutoff and k-meshes, with no correction. The electrons' responses are plain r²SCAN's. ε∞ is from our DFT code, by perturbation theory on a 3×3×3 mesh, with the cells as VASP had relaxed them. The ions' part of κ is VASP's, with Born charges from a finite field at one k-point. The spectrum is VASP's, of independent electrons on a 3×3×3 mesh, with the empty bands raised by HSE06's shift. Tauc's line is fitted where α is 30,000 to 200,000 per cm, and no gap is given where it ends well below the cells' lowest transitions. The index is at 633 nm, from our DFT code's ε∞, with that spectrum's dispersion.", "check_against_measurements": {"summary": "Against measurements on dense films and bulk glasses of oxides and oxynitrides, this method's mean error, and its root-mean-square error in a change, were: density 1% low and 5% (45 cases); Young's modulus 18% low and 21% (29 cases); index 1% high and 3% (34 cases); dielectric constant κ 3% low and 37% (76 cases); Tauc gap 13% low and 23% (31 cases, and 1 with no value). Over amorphous materials of all sorts, they were 1% high and 2% for 50 bond lengths, and 1% high and 13% for 53 coordination numbers. No formation energy or thermal conductivity was compared. Those cases had ε∞ from VASP's finite field at one k-point, so the index and κ with our DFT code's ε∞ haven't been compared with measurements.", "properties": {"density": {"bar": "met", "least_change_taken_as_resolved": "12%"}, "Young's modulus": {"bar": "missed, with an error in a change of 21% (23% among films), against a bar of 11% and 64% for predicting no change", "least_change_taken_as_resolved": "26%"}, "refractive index": {"bar": "missed, with an error in a change of 4.1% among films, against a bar of 3.5% and 19% for predicting no change", "least_change_taken_as_resolved": "7%"}, "dielectric constant κ": {"bar": "missed, with an error in a change of 37% (45% among films), against a bar of 15% and 90% for predicting no change", "least_change_taken_as_resolved": "57%"}, "mean bond length": {"bar": "missed, with an error in a change of 2.7% among films, against a bar of 2% and 22% for predicting no change", "least_change_taken_as_resolved": "4%"}, "mean coordination number": {"bar": "missed, with an error in a change of 13% (15% among films), against a bar of 10% and 69% for predicting no change", "least_change_taken_as_resolved": "17%"}}}, "atoms_in_the_cell": {"Ga": 10, "Ge": 3, "O": 56, "Si": 4, "Zn": 27}, "density_g_per_cm3": 4.939, "youngs_modulus_gpa": 79.963, "mean_coordination": 4.114, "mean_bond_length_angstrom": 1.907, "formation_energy_ev_per_atom": -1.866, "static_dielectric_constant": 10.785, "refractive_index": 1.915, "bulk_modulus_gpa": 72.662, "shear_modulus_gpa": 30.368, "electronic_dielectric_constant": 3.542, "hse06_gap_between_levels_at_gamma_ev": 3.002, "failures": [], "structure_from_the_learned_potential": {"cubic_cell_side_angstrom": 10.779, "positions_angstrom": {"Ga": [[5.974, 9.962, 3.906], [7.47, 10.266, 6.589], [8.412, 3.584, 2.135], [5.857, 1.906, 2.847], [0.803, 8.067, 9.411], [1.274, 9.567, 6.626], [2.965, 6.914, 7.288], [6.063, 3.058, 0.067], [4.888, 0.562, 9.307], [4.358, 3.81, 5.045]], "Ge": [[8.014, 8.907, 1.424], [5.178, 3.111, 7.798], [5.617, 8.37, 8.862]], "O": [[7.542, 9.775, 2.896], [6.777, 7.618, 1.402], [8.725, 5.538, 5.985], [10.496, 0.36, 2.558], [2.555, 5.511, 8.411], [4.198, 7.365, 1.956], [0.939, 1.279, 0.186], [1.76, 7.171, 10.682], [5.316, 6.026, 10.723], [4.828, 8.57, 10.454], [9.678, 8.391, 1.522], [5.628, 10.003, 8.266], [4.158, 1.668, 7.944], [0.36, 4.806, 9.778], [0.862, 4.138, 4.441], [9.383, 2.062, 9.348], [2.847, 6.929, 5.462], [7.594, 8.442, 6.342], [10.059, 7.568, 8.516], [6.322, 1.411, 10.125], [3.608, 0.768, 10.569], [6.424, 6.038, 4.711], [4.68, 4.386, 6.731], [7.719, 1.93, 2.677], [5.214, 3.889, 9.386], [8.921, 10.64, 5.288], [4.769, 7.396, 7.607], [8.501, 10.53, 8.06], [6.708, 2.427, 7.387], [7.53, 4.05, 0.551], [0.289, 4.827, 7.174], [4.982, 0.279, 2.775], [2.889, 2.687, 5.387], [6.311, 0.262, 5.371], [5.062, 2.947, 1.582], [0.655, 1.49, 4.814], [2.122, 2.45, 2.815], [9.017, 2.605, 6.091], [5.153, 8.412, 4.452], [7.944, 9.791, 10.715], [2.665, 4.145, 0.394], [7.122, 7.532, 9.088], [1.796, 2.959, 8.471], [0.819, 0.429, 7.441], [2.06, 9.701, 2.215], [5.767, 2.872, 4.404], [1.194, 6.399, 2.504], [8.41, 4.609, 3.608], [3.764, 4.935, 3.689], [2.559, 10.3, 5.485], [8.78, 7.188, 3.947], [10.112, 3.675, 1.44], [0.324, 8.911, 5.184], [8.403, 4.764, 8.856], [0.111, 9.671, 9.964], [1.954, 8.369, 7.888]], "Si": [[1.218, 4.478, 8.434], [5.292, 7.425, 0.762], [8.043, 5.851, 4.553], [1.614, 2.682, 4.348]], "Zn": [[4.953, 6.555, 3.554], [1.123, 5.4, 0.687], [0.117, 0.758, 9.279], [0.343, 10.113, 1.026], [9.536, 3.773, 10.303], [3.403, 3.795, 2.11], [9.458, 5.978, 7.754], [6.051, 7.407, 6.066], [8.746, 8.837, 9.075], [10.129, 1.02, 6.246], [7.031, 5.646, 9.801], [2.29, 7.884, 1.607], [3.462, 0.05, 1.53], [2.386, 1.634, 7.03], [10.256, 7.098, 2.781], [0.364, 2.09, 1.807], [7.189, 2.138, 5.483], [2.39, 2.324, 10.302], [1.938, 5.753, 4.205], [9.226, 8.606, 5.276], [3.379, 8.761, 4.959], [8.038, 0.706, 9.705], [3.748, 5.191, 9.956], [8.816, 0.445, 3.431], [1.04, 10.415, 3.928], [10.078, 4.132, 5.573], [8.467, 3.069, 7.911]]}}, "structure_relaxed_by_dft": {"cubic_cell_side_angstrom": 10.744, "positions_angstrom": {"Ga": [[5.943, 9.929, 3.911], [7.363, 10.231, 6.648], [8.405, 3.599, 2.115], [5.852, 1.885, 2.81], [0.865, 8.016, 9.365], [1.253, 9.493, 6.597], [3.008, 6.872, 7.247], [6.028, 3.073, 0.059], [4.895, 0.548, 9.271], [4.357, 3.79, 5.005]], "Ge": [[8.003, 8.894, 1.441], [5.126, 3.116, 7.777], [5.686, 8.338, 8.817]], "O": [[7.526, 9.751, 2.918], [6.773, 7.596, 1.393], [8.651, 5.511, 5.99], [10.439, 0.377, 2.541], [2.554, 5.478, 8.36], [4.186, 7.395, 1.94], [0.959, 1.246, 0.188], [1.815, 7.107, 10.64], [5.283, 6.044, 10.677], [4.867, 8.595, 10.392], [9.665, 8.353, 1.537], [5.696, 9.98, 8.195], [4.133, 1.641, 7.906], [0.361, 4.823, 9.717], [0.851, 4.1, 4.393], [9.373, 2.079, 9.322], [2.861, 6.903, 5.419], [7.529, 8.408, 6.37], [10.097, 7.572, 8.409], [6.312, 1.417, 10.101], [3.594, 0.739, 10.518], [6.378, 5.965, 4.66], [4.649, 4.395, 6.696], [7.716, 1.923, 2.596], [5.138, 3.887, 9.367], [8.838, 10.61, 5.298], [4.81, 7.344, 7.599], [8.522, 10.534, 8.036], [6.665, 2.425, 7.387], [7.484, 4.098, 0.56], [0.292, 4.811, 7.106], [4.954, 0.265, 2.757], [2.886, 2.658, 5.354], [6.231, 0.266, 5.389], [5.024, 2.931, 1.568], [0.615, 1.476, 4.836], [2.107, 2.37, 2.802], [8.969, 2.587, 6.077], [5.129, 8.364, 4.438], [7.943, 9.791, 10.702], [2.624, 4.122, 0.395], [7.192, 7.521, 9.104], [1.773, 2.93, 8.422], [0.816, 0.384, 7.434], [2.037, 9.658, 2.244], [5.777, 2.861, 4.367], [1.183, 6.379, 2.506], [8.453, 4.567, 3.63], [3.742, 4.911, 3.65], [2.531, 10.275, 5.461], [8.711, 7.169, 3.95], [10.118, 3.724, 1.413], [0.293, 8.844, 5.143], [8.376, 4.77, 8.831], [0.102, 9.6, 9.935], [2.02, 8.344, 7.858]], "Si": [[1.211, 4.458, 8.374], [5.282, 7.444, 0.751], [8.003, 5.813, 4.545], [1.596, 2.638, 4.334]], "Zn": [[4.914, 6.528, 3.516], [1.065, 5.347, 0.726], [0.123, 0.751, 9.254], [0.321, 10.064, 1.031], [9.514, 3.793, 10.244], [3.362, 3.754, 2.099], [9.428, 5.982, 7.715], [6.022, 7.342, 6.015], [8.831, 8.853, 9.086], [10.044, 0.985, 6.31], [7.038, 5.656, 9.824], [2.266, 7.856, 1.607], [3.408, 0.08, 1.539], [2.378, 1.568, 6.973], [10.236, 7.101, 2.849], [0.35, 2.093, 1.773], [7.152, 2.112, 5.486], [2.401, 2.309, 10.24], [1.926, 5.712, 4.206], [9.14, 8.603, 5.277], [3.34, 8.744, 4.878], [8.036, 0.732, 9.695], [3.682, 5.237, 9.959], [8.785, 0.483, 3.462], [0.999, 10.389, 3.918], [10.026, 4.101, 5.526], [8.423, 3.087, 7.884]]}}, "run_times": ["r²SCAN response to a field in our DFT code, 4 runs (98 to 100 atoms): 25 to 31 s each on one H100."]}